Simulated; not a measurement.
{"formula": "TaWB", "space_group": "Cmcm", "property": "Bader charges", "method": {"name": "r²SCAN, with Bader's analysis of the density", "program": "our DFT code", "known_error": "In our tests on over 100 crystals, our DFT code's and VASP's mean charges of an element differed by 0.01 e in the median, and by about 0.3 e at most, in perchlorates, where our DFT code's match a calculation with all the electrons."}, "notes": ["A Bader charge is not an oxidation state: in a salt it's usually smaller, and in an alloy it also counts how the atoms share the space.", "Our own script averages the atoms' charges, and gives any maximum of the density on a bond between two like atoms of a non-metal or metalloid to those atoms.", "Electrons between the atoms, as in an electride, count as an atom's unless the density has a maximum there.", "The values leave out spin–orbit coupling."], "values": {"mean_charges_e": {"Ta": 1.27, "W": -0.16, "B": -1.11}, "mean_basin_volumes_Å3": {"Ta": 12.4, "W": 16.7, "B": 9.3}}, "structure": {"cell": {"a": 3.253, "b": 14.91, "c": 3.17}, "sites": [["Ta", "4c", 0, 0.0858, 0.25], ["W", "4c", 0, 0.2997, 0.25], ["B", "4c", 0, 0.4649, 0.25]], "relaxed_in": "r²SCAN", "starting_structure": "a calculated one from the Alexandria database"}, "ground_state": {"method": "r²SCAN", "program": "our DFT code", "energy_above_hull_meV_per_atom": 21, "magnetic_order": "none"}, "notes_on_the_results": {"notes": ["The remaining notes are on the crystal's structure and ground state.", "Spin–orbit coupling takes the ground state's density of states at the Fermi level from 0.29 to 0.23 per eV per atom."]}, "run_times": {"this_property": ["Our DFT code, r²SCAN single point with Bader charges (6 atoms, 1,200 k-points): 29 s on 4 vCPUs (AMD EPYC)."]}}